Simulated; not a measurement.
{"material": "anatase TiO₂ with 1 Zn for Ti and 2 Sb for Ti in 16 formula units, in the lowest arrangement found, stress-free", "wanted": "its permittivity, soft modes and gap, as a capacitor's dielectric", "series": ["anatase TiO₂ with 1 Zn for Ti in 16 formula units, made neutral, in the lowest arrangement found, stress-free: what makes it neutral changes", "anatase TiO₂ with n times 1 Zn for Ti and 2 Sb for Ti, in the lowest arrangement found, stress-free: the share changes", "anatase TiO₂ with 1 M for Ti and 2 Sb for Ti in 16 formula units, in the lowest arrangement found, stress-free: M changes", "anatase TiO₂ with 1 Zn for Ti and 2 M for Ti in 16 formula units, in the lowest arrangement found, stress-free: M changes"], "method": "Plane-wave PAW DFT in VASP 6.6.1 (a patched build, r10 and r13), at 0 K and without spin, in a neutral periodic cell, Ti₁₃ZnSb₂O₃₂. It has a cutoff of 600 eV, mostly the GW potentials, a correction for Pulay stress, and 4 k-points, moved a quarter of a step off Γ. The learned potential PET-MAD relaxed all 23 distinct arrangements of the added and missing atoms. It then searched for distortions from 197 shaken starts, and PBEsol relaxed its lowest 6 minima and went on from the lowest. The arrangements had two searches, of which the second and longer favoured symmetric ones, and replaced the first only if PBEsol put it 3 meV per formula unit lower. Each functional relaxed the atoms and the lattice itself, and went on downhill wherever a vibration at Γ was unstable, alone or with a strain, whose stiffness was taken from the learned potential. So only distortions with this cell's period were tried. Force constants are by central differences: along all 141 directions in PBEsol, and along the soft and polar ones (20 in r²SCAN+rVV10 and 26 in the LDA) in the others, with PBEsol's between the rest. Optical permittivities and Born charges are by perturbation theory, which VASP doesn't have for meta-GGAs. So each permittivity that is labelled r²SCAN+rVV10 has that functional's structure and forces, but PBEsol's optical part and Born charges on that structure. For fields of 1 MV/cm, the atoms are relaxed at fixed strain under the field's forces on their zero-field Born charges, with the symmetry that the field leaves. Gaps are on a finer mesh through Γ. A hybrid's is for the r²SCAN+rVV10 structure, as PBEsol's gap there plus the hybrid's change from it on a coarse mesh. The dielectric-dependent hybrid is PBE0 with its share of exact exchange set to 1 over PBEsol's mean optical permittivity there. In r²SCAN+rVV10 the force on an atom of Zn has a numerical ripple as it crosses the real-space grid. That was measured by sliding the whole crystal rigidly, at one k-point, and taken off the force constants, though some of it remains in the structure and in the values in a field. ", "definitions": "Permittivities are relative and at fixed strain, for one domain with classical ions at 0 K, and have no part from moving walls, hopping defects or carriers. a, b and c are the conventional axes of the ideal anatase structure, as this cell deforms them. Where it shears them, values along a, b and c are along the three perpendicular directions that lie nearest to them. A mean is a third of the trace. A numerical range is for every force constant being 0.1 eV/Å² stiffer or softer, and a permittivity is given as over a value where a direction that carries a dipole is too flat to resolve. The permittivity between two fields is the change in electric displacement over the change in field, each applied to the relaxed cell. An axis's soft mode is the lowest transverse vibration that gives at least a tenth of the ions' permittivity along it, or else the one that gives most. Where several give about a tenth, a slight change in the forces can change which that is. A negative frequency is an imaginary one. A polar distortion is one that allows a polarisation which the ions on their ideal sites wouldn't, and may be only a dopant's off-centring. Shifts are from the nearest ideal sites, less the anions' mean shift. Their polarisation has no part from the electrons, and includes that of the atoms that move around a dopant or vacancy, which isn't ferroelectricity. Space groups hold within 0.012 Å, and coordinations are Hoppe's effective ones. A cell's framework is the bonds of the cations on Ti's sites, up to 1.3 times each one's mean length. The cell counts as its phase while it keeps most of the ideal framework's bonds, gains few others, and keeps roughly its shape, so it may be tilted, distorted, or rebuilt around a dopant.", "known_errors": ["Against measurements, where the first method is judged by marks that were set beforehand. In these checks alone, a cell with any polar distortion counts as having a 1/ε of 0, since none of the measured crystals is ferroelectric.", "1/ε of rutile, anatase, SnO₂ and GeO₂ at room temperature, in r²SCAN+rVV10, PBEsol and the LDA: 7 values are off by a mean 27%, 31% and 21%, or with signs −23%, −31% and −19% (mark 20%). That misses.", "1/ε of rutile, titanates and BaZrO₃ under 50 K, in r²SCAN+rVV10, PBEsol and the LDA: 6 values are off by a mean 32%, 49% and 31%, or with signs −27%, −49% and −2.7% (mark 20%). That misses.", "1/ε between undoped oxides or their axes, in r²SCAN+rVV10, PBEsol and the LDA: 20 changes are off by 23%, 24% and 26% of their mean size (mark 50%); the sign is right in 20, 20 and 20 of 20 (mark 80%). That passes. Scored again afterwards, with each polar cell's own permittivity: 20 changes are off by 24%, 26% and 26% of their mean size; the sign is right in 20, 19 and 20 of 20.", "1/ε with doping or alloying, in rutile, perovskites and MgO, where Al in rutile has only a sign, in r²SCAN+rVV10, PBEsol and the LDA: 7 changes are off by 132%, 122% and 136% of their mean size (mark 50%); the sign is right in 8, 5 and 7 of 10 (mark 80%). That misses. Scored again afterwards, with each polar cell's own permittivity: 7 changes are off by 62%, 72% and 63% of their mean size; the sign is right in 8, 6 and 7 of 10.", "SrTiO₃'s permittivity between ±1 MV/cm at room temperature, from a fit that is probably extrapolated, and which of two directions in rutile a field lowers more, in r²SCAN+rVV10, PBEsol and the LDA: 1 value is off by 39%, 54% and 17%, or with signs 39%, 54% and 17% (mark 30%); the sign is right in 1, 1 and 1 of 1 (mark 100%). That misses.", "Undoped oxides' soft modes at room temperature, in r²SCAN+rVV10, PBEsol and the LDA: 11 values are off by a mean 17%, 27% and 15%, or with signs −14%, −27% and −9% (mark 15%). That misses.", "Undoped oxides' lattice constants at room temperature, in r²SCAN+rVV10, PBEsol and the LDA: 12 values are off by a mean 0.2%, 0.3% and 1.2%, or with signs −0.2%, −0.3% and −1.2% (mark 0.5%). That passes.", "Undoped oxides' optical permittivity, which for the first method is PBEsol's on its structure, in r²SCAN+rVV10, PBEsol and the LDA: 7 values are off by a mean 15%, 16% and 15%, or with signs 15%, 16% and 15% (mark 10%). That misses.", "Undoped oxides' gaps, mostly optical ones, in HSE06, the dielectric-dependent hybrid, r²SCAN+rVV10, PBEsol and the LDA: 18 values are off by a mean 8%, 6%, 29%, 42% and 40%, or with signs −2.6%, 3.0%, −29%, −42% and −40% (mark 10%); 11 changes are off by 38%, 20%, 38%, 48% and 43% of their mean size (mark 50%); the sign is right in 10, 11, 10, 9 and 10 of 11 (mark 80%). That passes.", "A ferroelectric cell's permittivity is that of one frozen domain. So a dopant or strain that makes it more polar can lower it here, and yet raise it at room temperature, by bringing the Curie point nearer. No such permittivity has a check against measurements.", "A finer k-mesh moved a soft mode's force constant by up to 0.1 eV/Å² in rutile, anatase and SrTiO₃, which is about 3% of a permittivity of 100, and 30% of one of 1,000. Equivalent axes can differ by as much. Four cases were repeated whole on finer meshes, which moved their gaps by under 1%.", "In the first 63 repeats in Quantum ESPRESSO, with other potentials, PBEsol's 1/ε differed by a median 3%. Soft crystals differed more: KTaO₃'s permittivity was about 330 here and 2,500 there, and BaO's 109 and 75.", "A doped cell is one arrangement, and not an average over them. So the arrangement, and the cell's shape, can decide the sign of a change, and of a trend with the share.", "The learned potential slightly favours polar forms. Of the first 135 cells that were searched again from another seed, two ended lower, by 1 and 4 meV per formula unit. "], "static_permittivity_along_a_b_c": {"r²SCAN+rVV10": [45.3, 45.3, 22.9], "PBEsol": [50.5, 50.5, 24.2], "LDA": [41.1, 41.1, 22.6]}, "mean_static_permittivity": {"r²SCAN+rVV10": 37.8, "PBEsol": 41.7, "LDA": 34.9}, "optical_permittivity_along_a_b_c": {"PBEsol on the r²SCAN+rVV10 structure": [6.16, 6.16, 5.79], "PBEsol": [6.15, 6.15, 5.79], "LDA": [6.17, 6.17, 5.8]}, "along b (the most polarisable axis in PBEsol)": {"static_permittivity's_numerical_range": {"r²SCAN+rVV10": [44.5, 46.1], "PBEsol": [49.5, 51.6], "LDA": [40.5, 41.7]}, "permittivity_between_fields_of_±1_MV_per_cm": {"r²SCAN+rVV10": 44.8, "PBEsol": 49.5, "LDA": 40.8}, "polarisation_gained_in_each_field_uC_per_cm2": {"r²SCAN+rVV10": [3.9, 3.85], "PBEsol": [4.29, 4.3], "LDA": [3.52, 3.54]}, "energy_stored_in_each_field_J_per_cm3": {"r²SCAN+rVV10": [1.95, 1.91], "PBEsol": [2.12, 2.13], "LDA": [1.75, 1.77]}}, "soft_mode_along_a_b_c_per_cm": {"r²SCAN+rVV10": [255, 255, 316], "PBEsol": [243, 243, 306], "LDA": [254, 254, 320]}, "its_share_of_the_ions'_permittivity": {"r²SCAN+rVV10": [0.22, 0.22, 0.13], "PBEsol": [0.19, 0.19, 0.11], "LDA": [0.2, 0.2, 0.11]}, "the_cell's_lowest_and_highest_optical_vibration_per_cm": {"PBEsol": [64, 838]}, "gap_eV": {"r²SCAN+rVV10": 2.57, "PBEsol": 2.19, "LDA": 2.13, "HSE06": 3.81, "dielectric-dependent hybrid": 3.75}, "dielectric-dependent_hybrid's_share_of_exact_exchange": 0.166, "space_group": {"r²SCAN+rVV10": "C2, whose arrangement is itself polar", "PBEsol": "C2, whose arrangement is itself polar", "LDA": "C2, whose arrangement is itself polar"}, "a_b_c_A": {"r²SCAN+rVV10": [3.798, 3.798, 9.643], "PBEsol": [3.797, 3.797, 9.684], "LDA": [3.767, 3.767, 9.594]}, "angles_deg": {"r²SCAN+rVV10": [90.0, 90.0, 90.0], "PBEsol": [90.0, 90.0, 90.0], "LDA": [90.0, 90.0, 90.0]}, "volume_per_formula_unit_A3": {"r²SCAN+rVV10": 34.78, "PBEsol": 34.9, "LDA": 34.04}, "mean_polar_shift_of_Ti_along_a_b_c_A": {"r²SCAN+rVV10": [0.01, 0.01, 0.0], "PBEsol": [0.011, 0.011, 0.0], "LDA": [0.01, 0.01, 0.0]}, "polarisation_of_the_ions'_shifts_by_formal_charges_uC_per_cm2": {"r²SCAN+rVV10": 1.7, "PBEsol": 1.8, "LDA": 1.7}, "what_explains_them_in_r²SCAN+rVV10": {"by_element": {"Sb": {"mean_bond_A": 1.964, "shortest_bond_A": 1.93, "coordination": 6.0, "largest_shift_A": 0.01, "mean_PBEsol_born_charge_along_a_b_c_e": [5.94, 5.94, 4.9]}, "Ti": {"mean_bond_A": 1.947, "shortest_bond_A": 1.849, "coordination": 5.9, "largest_shift_A": 0.09, "mean_PBEsol_born_charge_along_a_b_c_e": [6.11, 6.11, 5.51]}, "Zn": {"mean_bond_A": 2.06, "shortest_bond_A": 2.019, "coordination": 5.8, "largest_shift_A": 0.02, "mean_PBEsol_born_charge_along_a_b_c_e": [2.74, 2.74, 2.62]}, "O": {"largest_shift_A": 0.16, "mean_PBEsol_born_charge_along_a_b_c_e": [-2.94, -2.94, -2.63]}}, "framework's_bonds": {"ideal": 96, "lost": 0, "new": 0}, "valence_edge": {"over_the_mean_potential_at_the_oxygen_cores_eV": 122.48, "elements'_shares": {"O": 0.77, "Zn": 0.17, "Ti": 0.06}}, "conduction_edge": {"over_the_mean_potential_at_the_oxygen_cores_eV": 125.04, "elements'_shares": {"Ti": 0.97}}}, "changes": {"from": "anatase TiO₂, stress-free", "1000 over the mean static permittivity": {"r²SCAN+rVV10": 5.4, "PBEsol": 4.7, "LDA": 6.2, "methods_agree_on_the_sign": "yes"}, "the permittivity between fields of ±1 MV/cm along the most polarisable axis": {"r²SCAN+rVV10": -12.5, "PBEsol": -13.1, "LDA": -12.3, "methods_agree_on_the_sign": "yes"}, "the gap, in eV": {"r²SCAN+rVV10": 0.02, "PBEsol": 0.05, "LDA": 0.02, "HSE06": 0.12, "dielectric-dependent hybrid": 0.25, "methods_agree_on_the_sign": "too close to tell"}}, "r²SCAN+rVV10_structure": {"cell_A": [[7.597, 0.0, 0.001], [0.0, 7.597, -0.001], [0.001, -0.001, 9.643]], "fractional_positions": {"Sb": "0.9992 0.9984 0.9995; 0.7484 0.2492 0.5005", "Ti": "0.2521 0.2502 0.5064; 0.0079 0.2579 0.2500; 0.2565 0.9979 0.7485; 0.0002 0.5021 0.9936; 0.2522 0.7491 0.4992; 0.9988 0.7446 0.2576; 0.2530 0.5030 0.7500; 0.5041 0.9971 0.9996; 0.4946 0.2488 0.2424; 0.4991 0.5022 0.0008; 0.7471 0.7541 0.5004; 0.4997 0.7497 0.2500; 0.7479 0.5065 0.7515", "Zn": "0.7482 0.9982 0.7500", "O": "0.0032 0.9996 0.2065; 0.2524 0.2516 0.7054; 0.0038 0.2489 0.4557; 0.2523 0.0018 0.9645; 0.2509 0.9992 0.5434; 0.9989 0.2538 0.0443; 0.2498 0.2521 0.2933; 0.0091 0.9984 0.7972; 0.0021 0.4998 0.2067; 0.2522 0.7480 0.7058; 0.0009 0.7500 0.4556; 0.2503 0.4974 0.9569; 0.2474 0.5003 0.5431; 0.0023 0.7448 0.0439; 0.2498 0.7474 0.2935; 0.0016 0.5024 0.7946; 0.4965 0.9995 0.2105; 0.7484 0.2591 0.7028; 0.4948 0.2523 0.4561; 0.7471 0.9981 0.9746; 0.7481 0.9971 0.5254; 0.5000 0.2509 0.0444; 0.7496 0.2532 0.2935; 0.4905 0.9981 0.8013; 0.4974 0.4998 0.2065; 0.7481 0.7405 0.6987; 0.4980 0.7470 0.4558; 0.7492 0.5009 0.9566; 0.7518 0.5023 0.5355; 0.4970 0.7480 0.0442; 0.7495 0.7465 0.2895; 0.4980 0.5022 0.7942"}}, "run_times": ["a search with the learned potential PET-MAD (48 atoms): 478 s on 16 vCPUs (AMD EPYC).", "a search with the learned potential PET-MAD (48 atoms): 358 s on 32 vCPUs (AMD EPYC).", "PBEsol relaxation in VASP, 7 runs (48 atoms): 376 to 917 s each on 32 vCPUs (AMD EPYC).", "PBEsol forces on displaced atoms in VASP, 6 runs (48 atoms): 2,994 to 3,581 s each on 32 vCPUs (AMD EPYC, Intel Xeon).", "r²SCAN+rVV10 relaxation in VASP, 2 runs (48 atoms): 1,059 to 1,642 s each on 32 vCPUs (AMD EPYC).", "PBEsol permittivity and Born charges by perturbation theory in VASP, 2 runs (48 atoms): 2,781 to 2,822 s each on 32 vCPUs (AMD EPYC, Intel Xeon).", "r²SCAN+rVV10 forces on displaced atoms in VASP, 6 runs (48 atoms): 886 to 3,155 s each on 32 vCPUs (AMD EPYC, Intel Xeon).", "r²SCAN+rVV10 forces on a crystal that slides across the grid in VASP, 3 runs (48 atoms): 574 to 2,409 s each on 16 vCPUs (Intel Xeon).", "r²SCAN+rVV10 relaxation under constant forces in VASP, 3 runs (48 atoms): 744 to 1,533 s each on 32 vCPUs (AMD EPYC).", "r²SCAN+rVV10 levels on a fine mesh in VASP (48 atoms): 1,398 s on 32 vCPUs (AMD EPYC).", "PBEsol relaxation under constant forces in VASP, 2 runs (48 atoms): 379 to 416 s each on 32 vCPUs (AMD EPYC).", "PBEsol levels on a fine mesh in VASP, 2 runs (48 atoms): 1,185 to 1,213 s each on 32 vCPUs (AMD EPYC).", "LDA relaxation in VASP (48 atoms): 456 s on 32 vCPUs (AMD EPYC).", "LDA forces on displaced atoms in VASP, 4 runs (48 atoms): 264 to 2,144 s each on 32 vCPUs (AMD EPYC, Intel Xeon).", "LDA permittivity and Born charges by perturbation theory in VASP (48 atoms): 5,903 s on 32 vCPUs (Intel Xeon).", "LDA relaxation under constant forces in VASP, 2 runs (48 atoms): 289 to 328 s each on 32 vCPUs (AMD EPYC, Intel Xeon).", "LDA levels on a fine mesh in VASP (48 atoms): 971 s on 32 vCPUs (AMD EPYC).", "HSE06 single point in VASP (48 atoms): 1,548 s on 32 vCPUs (Intel Xeon).", "dielectric-dependent hybrid single point in VASP (48 atoms): 1,491 s on 32 vCPUs (AMD EPYC)."]}